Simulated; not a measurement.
{"formula": "Cu6ZnAl5", "space_group": "Immm", "property": "Bader charges", "method": {"name": "r²SCAN, with Bader's analysis of the density", "program": "our DFT code", "known_error": "In our tests on over 100 crystals, our DFT code's and VASP's mean charges of an element differed by 0.01 e in the median, and by about 0.3 e at most, in perchlorates, where our DFT code's match a calculation with all the electrons."}, "notes": ["Sites are numbered by element in the order of the structure's list, and are given only where an element's atoms differ by 0.05 e or more.", "A Bader charge is not an oxidation state: in a salt it's usually smaller, and in an alloy it also counts how the atoms share the space.", "Our own script averages the atoms' charges, and gives any maximum of the density on a bond between two like atoms of a non-metal or metalloid to those atoms.", "Electrons between the atoms, as in an electride, count as an atom's unless the density has a maximum there."], "values": {"mean_charges_e": {"Cu": -1.29, "Zn": 0.13, "Al": 1.52}, "charges_of_unlike_sites_e": {"Cu1": -1.2, "Cu2": -1.34}, "mean_basin_volumes_Å3": {"Cu": 17.1, "Zn": 12.4, "Al": 7.8}}, "structure": {"cell": {"a": 4.128, "b": 6.015, "c": 12.377}, "sites": [["Cu", "4g", 0, 0.2521, 0], ["Cu", "8l", 0, 0.2491, 0.3326], ["Zn", "2b", 0, 0.5, 0.5], ["Al", "2c", 0.5, 0.5, 0], ["Al", "4i", 0, 0, 0.1652], ["Al", "4j", 0.5, 0, 0.3333]], "relaxed_in": "r²SCAN", "starting_structure": "a calculated one from the Alexandria database"}, "ground_state": {"method": "r²SCAN", "program": "our DFT code", "energy_above_hull_meV_per_atom": 43, "magnetic_order": "none"}, "run_times": {"this_property": ["Our DFT code, r²SCAN single point with Bader charges (12 atoms, 576 k-points): 49 s on 4 vCPUs (AMD EPYC)."]}}